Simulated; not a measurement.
{"material": "amorphous La₆₆Zr₃₄ oxide", "nominal_atomic_percent": {"La": 24.72, "O": 62.55, "Zr": 12.73}, "how_its_cells_were_made": "The learned potential PET-MAD-S 1.6 cooled 6 melts of about 98 atoms (starting temperature 4000 to 4400 K) at 89 to 800 K/ps, with its pressure corrected to DFT's, to 45% of their starting temperature, and then to 300 K in a few ps. VASP, in r²SCAN+rVV10 without spin, then relaxed each glass's atoms and volume at 0 K. Springs kept the hot anions from pairing. So fast a quench leaves more disorder than a real glass has, and the composition may really crystallise or unmix.", "cell": "Number 5 of 6. One cell's values scatter about the glass's.", "atoms_in_the_cell": {"La": 24, "O": 60, "Zr": 12}, "structure": {"method": "A learned potential's quench, last relaxed in r²SCAN+rVV10 by our DFT code.", "cubic_cell_side_angstrom": 11.437, "positions_angstrom": {"La": [[2.44, 6.03, 1.95], [2.47, 6.89, 9.58], [7.83, 4.39, 1.6], [7.83, 9.45, 2.0], [5.58, 7.02, 3.58], [6.82, 1.06, 10.96], [7.02, 9.02, 9.81], [2.9, 0.74, 5.55], [7.6, 4.23, 5.38], [5.68, 6.6, 7.27], [10.39, 11.21, 0.32], [11.37, 4.31, 0.03], [10.69, 10.25, 4.5], [2.22, 7.66, 5.71], [4.13, 9.43, 0.08], [2.76, 4.36, 6.03], [3.99, 3.22, 11.07], [8.17, 4.57, 9.22], [1.57, 1.67, 2.25], [4.7, 3.67, 3.32], [9.15, 8.03, 7.1], [0.58, 1.84, 9.09], [6.08, 10.0, 5.64], [10.2, 5.87, 4.23]], "O": [[10.34, 3.55, 9.34], [0.01, 5.88, 2.36], [0.68, 9.83, 1.62], [3.67, 1.66, 3.48], [6.82, 0.19, 3.48], [3.56, 8.21, 2.05], [2.67, 1.46, 10.16], [7.61, 1.18, 8.53], [7.32, 1.71, 5.94], [3.13, 11.14, 1.57], [10.63, 1.31, 7.16], [8.21, 10.75, 11.2], [0.58, 9.37, 6.47], [5.19, 1.95, 1.22], [6.48, 4.01, 7.6], [0.96, 3.29, 7.11], [9.73, 1.0, 4.87], [8.78, 10.27, 6.24], [1.34, 11.21, 3.98], [0.45, 8.05, 9.03], [2.72, 9.75, 9.42], [1.24, 2.63, 4.53], [4.7, 7.69, 9.97], [4.61, 8.07, 5.63], [6.83, 8.7, 7.52], [5.48, 5.19, 5.09], [0.49, 6.03, 6.21], [9.83, 8.53, 0.56], [5.3, 10.79, 9.97], [9.49, 11.17, 2.56], [6.44, 7.82, 0.7], [9.48, 5.6, 11.26], [4.76, 0.19, 7.12], [3.22, 6.2, 7.44], [1.28, 8.18, 3.59], [9.89, 4.12, 6.45], [6.95, 6.52, 9.53], [6.93, 8.75, 3.96], [3.68, 5.57, 11.14], [8.02, 5.76, 3.4], [4.28, 2.65, 6.15], [9.73, 3.36, 3.84], [1.17, 4.89, 9.49], [8.46, 2.05, 1.28], [0.7, 7.03, 0.12], [9.9, 6.2, 8.6], [2.0, 0.24, 7.74], [5.83, 10.58, 1.16], [9.22, 8.69, 9.29], [0.11, 1.95, 0.35], [7.93, 6.33, 6.38], [2.98, 5.71, 4.11], [2.47, 3.68, 1.51], [11.21, 11.08, 9.51], [6.49, 4.24, 10.95], [4.05, 10.49, 4.08], [5.04, 1.96, 9.25], [9.96, 8.2, 3.43], [5.42, 5.33, 1.79], [6.94, 3.03, 3.36]], "Zr": [[2.42, 9.78, 2.91], [11.28, 4.9, 7.86], [3.75, 0.21, 8.97], [5.67, 6.24, 11.16], [10.34, 7.37, 10.3], [8.77, 0.69, 6.93], [10.92, 2.61, 5.49], [11.26, 7.99, 1.87], [8.42, 1.48, 3.24], [0.93, 9.95, 8.41], [4.99, 0.34, 2.53], [5.86, 2.1, 7.4]]}}, "density": {"method": "The volume that VASP's r²SCAN+rVV10 gave after the learned potential's quench.", "known_error": "It was 4% from the measured density (root mean square) in 45 oxide glasses and dense films.", "g_per_cm3": 5.98}, "thermal_conductivity": {"method": "Calculated by the harmonic theory of Allen and Feldman, in r²SCAN+rVV10 without spin, by our plane-wave PAW DFT code. That relaxed the cell's atoms again at its volume, to 0.003 eV/Å, and found its force constants by perturbation theory, at 500 eV and Γ. They were interpolated to 4×4×4 wavevectors, with the long-ranged forces of the Born charges. A mode's diffusivity sums its couplings to the others by the heat flux, and we gave that sum's delta function a Gaussian's standard deviation of 0.93 meV, which is four spacings of the lower half of the modes. The modes have Bose–Einstein statistics, and the structure is frozen at every temperature. Anharmonicity, the long free paths of sound waves, any electrons' heat and a film's interfaces are left out.", "known_error": "It usually reads low, and it failed its check on films. For about 55 bulk oxide glasses at room temperature, it gave a median 0.8 of the measured value, and 0.65 to 1.1 for eight in ten. About a quarter of those were measured as diffusivities, which we multiplied by our own heat capacities. For 19 oxide and nitride films the median was 0.8 too, but that range was 0.5 to 1.6, and it predicted the changes between one laboratory's films no better than assuming none. In–Zn and In–Ga–Zn oxides read 0.45 to 0.75, and no oxide of Hf or Zr could be checked. Other temperatures are nearly unchecked, and the cold values can be much lower still, as Si₃N₄'s was at 100 K.", "at_300_k_w_per_m_k": 0.766, "along_x_y_and_z_at_300_k_w_per_m_k": [0.747, 0.783, 0.768], "by_temperature_w_per_m_k": {"100 K": 0.425, "150 K": 0.567, "200 K": 0.661, "250 K": 0.724, "300 K": 0.766, "400 K": 0.815, "500 K": 0.841, "600 K": 0.856}}, "dielectric_response": {"method": "Perturbation theory in r²SCAN+rVV10 by our DFT code, on a shifted 2×2×2 mesh, with the ions' part from the harmonic modes at Γ. One soft mode can dominate that part in a cell.", "known_error": "These weren't themselves checked against measurements. In 356 oxide cells both constants were a median 2% above those of a method in VASP, whose static constant erred by about 25% against measured oxides. That one was 1.6 to 1.8 times too high for five of nine films with much La or Zr, and only 0.4 to 0.6 of the four highest measured constants, those of Nb₂O₅, SrTa₂O₆, LaLuO₃ and a bismuth borate.", "electronic_dielectric_constant": 4.35, "static_dielectric_constant": 23.4, "mean_born_charges_e": {"La": 4.15, "O": -2.61, "Zr": 4.76}}, "notes_on_the_results": {"remarks": ["3 of the 6 melts showed Bragg peaks at first, and ended amorphous only when cooled again, faster."]}, "run_times": ["r²SCAN+rVV10 relaxation, perturbation theory with a field and Allen–Feldman sums in our DFT code (96 atoms): 774 s on 16 vCPUs (AMD EPYC)."]}